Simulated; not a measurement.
{"formula": "NH4MnPO4·H2O", "space_group": "Pnma", "property": "electric field gradients and quadrupole couplings", "method": {"name": "r²SCAN+U+rVV10 (U = 1.7 eV on Mn)", "program": "dft", "known_error": "In our tests on 74 crystals, none a known magnet or with a U, 83 quadrupole couplings lay typically 10% from the measured ones, but small ones can be far off, and in four salts with nearly degenerate d orbitals Fe's Mössbauer splittings were mostly 1.6 to 3 times too large."}, "notes": ["The gradients are for atoms at rest. Vzz is the tensor's principal value of largest size. A coupling is the size of eQVzz/h, for the isotope's tabulated quadrupole moment Q (Stone, IAEA, INDC(NDS)-0833, 2021). A site's number counts its element's sites in the structure's order.", "The gradients are those of the magnetic state, whose order, uneven filling of the orbitals or slight distortion can give a site a gradient or an asymmetry that the structure's symmetry forbids. Where it makes a site's atoms differ, the largest is given. An NQR line leaves out the hyperfine field of that order, which would split it.", "Our tests had no ²H, and no ¹⁴N in a molecule. Where water or a CH₃, NH₃ or NH₄ group turns, a measured coupling is an average, and can be far smaller.", "The remaining notes are on the crystal's structure and ground state.", "In our tests on oxides of divalent Mn or Ni, the gap in r²SCAN with a U was mostly too narrow, by up to 1.8 eV.", "r²SCAN+U+rVV10 can choose the wrong magnetic order, or give one to a crystal that really has none."], "caution": "Some of these results are doubtful; see the notes after them.", "structure": {"cell": {"a": 17.586, "b": 5.703, "c": 4.826}, "sites": [["N", "4c", 0.0139, 0.25, 0.2461], ["H", "4c", 0.4785, 0.25, 0.4275], ["H", "4c", 0.4822, 0.25, 0.0706], ["H", "8d", 0.0469, 0.1013, 0.2433], ["H", "8d", 0.1506, 0.1141, 0.8178], ["Mn", "4c", 0.2377, 0.25, 0.3738], ["P", "4c", 0.3504, 0.25, 0.8062], ["O", "4c", 0.1441, 0.25, 0.6968], ["O", "4c", 0.3347, 0.25, 0.1158], ["O", "4c", 0.4367, 0.25, 0.7533], ["O", "8d", 0.1867, 0.5336, 0.1617]], "relaxed_in": "r²SCAN+U+rVV10 (U = 1.7 eV on Mn)", "starting_structure": "a calculated one from the Materials Project"}, "values": {"sites": {"N": {"Vzz_1e21_V_per_m2": 1.05, "asymmetry": 0.8, "isotope": "14N", "quadrupole_coupling_size_MHz": 0.52, "highest_NQR_line_MHz": 0.494}, "H1": {"Vzz_1e21_V_per_m2": 2.33, "asymmetry": 0.05, "isotope": "2H", "quadrupole_coupling_size_MHz": 0.161, "highest_NQR_line_MHz": 0.123}, "H2": {"Vzz_1e21_V_per_m2": 2.3, "asymmetry": 0.04, "isotope": "2H", "quadrupole_coupling_size_MHz": 0.159, "highest_NQR_line_MHz": 0.121}, "H3": {"Vzz_1e21_V_per_m2": 3.01, "asymmetry": 0.01, "isotope": "2H", "quadrupole_coupling_size_MHz": 0.208, "highest_NQR_line_MHz": 0.157}, "H4": {"Vzz_1e21_V_per_m2": 3.65, "asymmetry": 0.08, "isotope": "2H", "quadrupole_coupling_size_MHz": 0.252, "highest_NQR_line_MHz": 0.194}, "Mn": {"Vzz_1e21_V_per_m2": 0.92, "asymmetry": 0.92, "Vzz_axis": "at 56° to its shortest bond (to O)", "isotope": "55Mn", "quadrupole_coupling_size_MHz": 7.35, "highest_NQR_line_MHz": 1.97}, "P": {"Vzz_1e21_V_per_m2": -1.65, "asymmetry": 0.92}, "O1": {"Vzz_1e21_V_per_m2": -12.6, "asymmetry": 0.86, "isotope": "17O", "quadrupole_coupling_size_MHz": 7.79, "highest_NQR_line_MHz": 2.11}, "O2": {"Vzz_1e21_V_per_m2": 8.49, "asymmetry": 0.11, "isotope": "17O", "quadrupole_coupling_size_MHz": 5.25, "highest_NQR_line_MHz": 1.57}, "O3": {"Vzz_1e21_V_per_m2": 7.5, "asymmetry": 0.04, "isotope": "17O", "quadrupole_coupling_size_MHz": 4.65, "highest_NQR_line_MHz": 1.39}, "O4": {"Vzz_1e21_V_per_m2": 7.93, "asymmetry": 0.27, "isotope": "17O", "quadrupole_coupling_size_MHz": 4.91, "highest_NQR_line_MHz": 1.45}}}, "ground_state": {"method": "r²SCAN+U+rVV10", "program": "dft", "energy_above_hull_meV_per_atom": 0, "magnetic_order": "antiferromagnetic"}, "notes_on_the_results": {"notes": ["By Löwdin's projections, Mn's d orbitals hold 5.21 electrons, and dxy + dx²−y² − (dxz + dyz)/2 − dz² is +0.01, with z along the axis of Vzz. These counts move charge from anions to cations, so they compare only between sites with like neighbours, and to about 0.03 electron. A positive imbalance makes Vzz more positive, but uneven p orbitals, which aren't counted, often outweigh it.", "Where the asymmetry is near 1, Vzz's sign and axis say little."]}, "run_times": {"this_property": ["r²SCAN+U+rVV10 single point with electric field gradients (56 atoms, 100 k-points, spin-polarised): 83 s on 16 vCPUs (AMD EPYC).", "r²SCAN+U+rVV10 single point (56 atoms, 100 k-points, spin-polarised): 1.7 min on 16 vCPUs (AMD EPYC).", "Together these used 50 vCPU-minutes."]}}